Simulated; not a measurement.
{"material": "amorphous Ge₀.₆Zr₀.₄O₂ on GaN", "family": "amorphous insulators on GaN and silicon carbide", "design": {"channel": "GaN", "host": "Ge", "guest": "Zr", "share": 0.4, "nitrogen": 0}, "what": "one periodic stack of amorphous Ge₀.₆Zr₀.₄O₂ and GaN(0001), with two interfaces", "formula": "Ga120Zr15Ge23H18N120O85", "method": "Quenched from the melt with the learned potential PET-MAD, and partly relaxed in r²SCAN with the channel's inner planes held. The barriers use this stack's line-up, HSE06 edges for the channel, and dielectric-dependent PBE0 edges for the vibrating glass. The channel is two mirrored halves, whose backs are capped with hydrogen and face each other across a gap.", "check_against_measurements": {"summary": "Barriers for holes were compared with 18 photoemission values from three groups, mostly of simple oxides on GaN. A change of insulator within one group's values was 0.63 eV off, against 1.03 eV for predicting no change, but among the metal oxides alone it was hardly better than predicting no change. Barriers for electrons failed the same check (1.6 eV off, no better than no change), and oxynitrides, the interface's own dipole and the other properties are unchecked.", "properties": {"barrier for holes": {"bar": "missed, with an error in a change of 0.63 eV, where 0.5 was allowed and predicting no change gives 1.03", "least_change_taken_as_resolved": "0.65 eV"}}, "failed": {"barrier for electrons": "an error in a change of 1.63 eV, against a bar of 0.50 and 1.60 for predicting no change"}}, "known_limit": "Against 12 measured cases on GaN and SiC, ten of this method's conduction edges were within about 0.8 eV, as often high as low. MgO's was about 3 eV too low, and that of an oxide of Al and Ti 1.5 eV too high. So a change in the barrier for electrons between insulators was no better than predicting none.", "caveats": ["By our own rule, a cell is partly crystallised if its cations' strongest Bragg peak is over half a perfect crystal's. Glassy ones have 0.15 to 0.4 of it, and some lie between.", "The hybrid's gaps of these glasses can miss those of real films by about 2 eV either way. Silica's is 9.9 eV against a measured 8.9 (Afanas'ev and Stesmans, 2000), and MgO's barriers on GaN are 2.3 eV for holes and 0.1 for electrons, against a measured 1.2 and 2.8 (Supardan and colleagues, 2019)."], "quench_ps": 14.1, "partly_crystallised": false, "strongest_bragg_peak_of_the_cations": 0.219, "barriers_ev": {"electrons": 1.754, "holes": 1.426}, "r2scan_gap_at_one_k_point_ev": 2.134, "largest_force_left_ev_angstrom": 0.075, "structure_from_learned_potential": {"lattice_angstrom": [[9.567, 5.524, 0.0], [-9.567, 5.524, 0.0], [0.0, 0.0, 46.766]], "sites_fractional": [["Ga", 0.0032, 0.4996, 0.6003], ["Ga", 0.1645, 0.8317, 0.5982], ["Ga", 0.0041, 0.9975, 0.5989], ["Ga", 0.1651, 0.3289, 0.6016], ["Ga", 0.334, 0.668, 0.5989], ["Ga", 0.3308, 0.1649, 0.598], ["Ga", 0.502, 0.4985, 0.5997], ["Ga", 0.6713, 0.8339, 0.6], ["Ga", 0.502, 0.9999, 0.5991], ["Ga", 0.6679, 0.3308, 0.5996], ["Ga", 0.8311, 0.6648, 0.6005], ["Ga", 0.836, 0.1639, 0.5991], ["N", 0.1676, 0.6664, 0.5852], ["N", 0.3331, 0.9995, 0.5858], ["N", 0.1667, 0.1679, 0.5854], ["N", 0.3335, 0.4983, 0.5879], ["N", 0.5032, 0.8325, 0.5861], ["N", 0.5006, 0.3324, 0.5858], ["N", 0.6654, 0.6641, 0.5862], ["N", 0.8375, 0.9968, 0.5855], ["N", 0.6684, 0.1652, 0.5861], ["N", 0.8349, 0.4993, 0.5873], ["N", 0.9975, 0.8276, 0.5854], ["N", 0.0021, 0.3321, 0.5863], ["Ga", 0.1665, 0.6664, 0.5441], ["Ga", 0.3333, 0.9999, 0.5441], ["Ga", 0.1663, 0.1672, 0.5441], ["Ga", 0.3331, 0.4993, 0.5451], ["Ga", 0.5007, 0.8331, 0.5444], ["Ga", 0.5004, 0.3336, 0.5443], ["Ga", 0.6667, 0.6665, 0.5446], ["Ga", 0.8339, 0.9993, 0.5443], ["Ga", 0.667, 0.1666, 0.5444], ["Ga", 0.834, 0.5003, 0.545], ["Ga", 0.9994, 0.8324, 0.5441], ["Ga", 0.0006, 0.3332, 0.5447], ["N", 0.0, 0.5, 0.5307], ["N", 0.1667, 0.8333, 0.5307], ["N", 0.0, 0.0, 0.5307], ["N", 0.1667, 0.3333, 0.5307], ["N", 0.3333, 0.6667, 0.5307], ["N", 0.3333, 0.1667, 0.5307], ["N", 0.5, 0.5, 0.5307], ["N", 0.6667, 0.8333, 0.5307], ["N", 0.5, 0.0, 0.5307], ["N", 0.6667, 0.3333, 0.5307], ["N", 0.8333, 0.6667, 0.5307], ["N", 0.8333, 0.1667, 0.5307], ["Ga", 0.0, 0.5, 0.4889], ["Ga", 0.1667, 0.8333, 0.4889], ["Ga", 0.0, 0.0, 0.4889], ["Ga", 0.1667, 0.3333, 0.4889], ["Ga", 0.3333, 0.6667, 0.4889], ["Ga", 0.3333, 0.1667, 0.4889], ["Ga", 0.5, 0.5, 0.4889], ["Ga", 0.6667, 0.8333, 0.4889], ["Ga", 0.5, 0.0, 0.4889], ["Ga", 0.6667, 0.3333, 0.4889], ["Ga", 0.8333, 0.6667, 0.4889], ["Ga", 0.8333, 0.1667, 0.4889], ["N", 0.1667, 0.6667, 0.4752], ["N", 0.3333, 1.0, 0.4752], ["N", 0.1667, 0.1667, 0.4752], ["N", 0.3333, 0.5, 0.4752], ["N", 0.5, 0.8333, 0.4752], ["N", 0.5, 0.3333, 0.4752], ["N", 0.6667, 0.6667, 0.4752], ["N", 0.8333, 1.0, 0.4752], ["N", 0.6667, 0.1667, 0.4752], ["N", 0.8333, 0.5, 0.4752], ["N", 0.0, 0.8333, 0.4752], ["N", 1.0, 0.3333, 0.4752], ["Ga", 0.1667, 0.6667, 0.4333], ["Ga", 0.3333, 1.0, 0.4333], ["Ga", 0.1667, 0.1667, 0.4333], ["Ga", 0.3333, 0.5, 0.4333], ["Ga", 0.5, 0.8333, 0.4333], ["Ga", 0.5, 0.3333, 0.4333], ["Ga", 0.6667, 0.6667, 0.4333], ["Ga", 0.8333, 1.0, 0.4333], ["Ga", 0.6667, 0.1667, 0.4333], ["Ga", 0.8333, 0.5, 0.4333], ["Ga", 0.0, 0.8333, 0.4333], ["Ga", 1.0, 0.3333, 0.4333], ["N", 0.0, 0.5, 0.4197], ["N", 0.1667, 0.8333, 0.4197], ["N", 0.0, 0.0, 0.4197], ["N", 0.1667, 0.3333, 0.4197], ["N", 0.3333, 0.6667, 0.4197], ["N", 0.3333, 0.1667, 0.4197], ["N", 0.5, 0.5, 0.4197], ["N", 0.6667, 0.8333, 0.4197], ["N", 0.5, 0.0, 0.4197], ["N", 0.6667, 0.3333, 0.4197], ["N", 0.8333, 0.6667, 0.4197], ["N", 0.8333, 0.1667, 0.4197], ["Ga", 0.0, 0.5, 0.3778], ["Ga", 0.1667, 0.8333, 0.3778], ["Ga", 0.0, 0.0, 0.3778], ["Ga", 0.1667, 0.3333, 0.3778], ["Ga", 0.3333, 0.6667, 0.3778], ["Ga", 0.3333, 0.1667, 0.3778], ["Ga", 0.5, 0.5, 0.3778], ["Ga", 0.6667, 0.8333, 0.3778], ["Ga", 0.5, 0.0, 0.3778], ["Ga", 0.6667, 0.3333, 0.3778], ["Ga", 0.8333, 0.6667, 0.3778], ["Ga", 0.8333, 0.1667, 0.3778], ["N", 0.1667, 0.6667, 0.3641], ["N", 0.3333, 1.0, 0.3641], ["N", 0.1667, 0.1667, 0.3641], ["N", 0.3333, 0.5, 0.3641], ["N", 0.5, 0.8333, 0.3641], ["N", 0.5, 0.3333, 0.3641], ["N", 0.6667, 0.6667, 0.3641], ["N", 0.8333, 1.0, 0.3641], ["N", 0.6667, 0.1667, 0.3641], ["N", 0.8333, 0.5, 0.3641], ["N", 0.0, 0.8333, 0.3641], ["N", 1.0, 0.3333, 0.3641], ["H", 0.3333, 1.0, 0.3423], ["H", 0.1667, 0.1667, 0.3423], ["H", 0.3333, 0.5, 0.3423], ["H", 0.5, 0.8333, 0.3423], ["H", 0.6667, 0.6667, 0.3423], ["H", 0.6667, 0.1667, 0.3423], ["H", 0.8333, 0.5, 0.3423], ["H", 0.0, 0.8333, 0.3423], ["H", 1.0, 0.3333, 0.3423], ["Ga", 0.9977, 0.5022, 0.9993], ["Ga", 0.1651, 0.8371, 0.0014], ["Ga", 0.9941, 0.9986, 0.9999], ["Ga", 0.1619, 0.3362, 0.9983], ["Ga", 0.3295, 0.6705, 0.0013], ["Ga", 0.3327, 0.1678, 0.9982], ["Ga", 0.4984, 0.5002, 0.9982], ["Ga", 0.6613, 0.8264, 0.0016], ["Ga", 0.5055, 0.9947, 0.9978], ["Ga", 0.6743, 0.3361, 0.9996], ["Ga", 0.8346, 0.6652, 0.0039], ["Ga", 0.8314, 0.1663, 0.9996], ["N", 0.1613, 0.6675, 0.0148], ["N", 0.3397, 0.0036, 0.0119], ["N", 0.1619, 0.1669, 0.012], ["N", 0.3319, 0.501, 0.0127], ["N", 0.5001, 0.8314, 0.0149], ["N", 0.5028, 0.3345, 0.0117], ["N", 0.6628, 0.6608, 0.0148], ["N", 0.828, 0.996, 0.0136], ["N", 0.666, 0.1655, 0.0134], ["N", 0.836, 0.5011, 0.0155], ["N", 0.9996, 0.8391, 0.0149], ["N", 0.9989, 0.3375, 0.0135], ["Ga", 0.1653, 0.6661, 0.0558], ["Ga", 0.3354, 0.0011, 0.0545], ["Ga", 0.1659, 0.1669, 0.0547], ["Ga", 0.3334, 0.5002, 0.0548], ["Ga", 0.5001, 0.8336, 0.0559], ["Ga", 0.5011, 0.334, 0.0544], ["Ga", 0.6652, 0.6654, 0.056], ["Ga", 0.8328, 0.9996, 0.0554], ["Ga", 0.6666, 0.1662, 0.055], ["Ga", 0.8343, 0.4995, 0.0563], ["Ga", 0.0005, 0.8348, 0.0562], ["Ga", 0.0003, 0.3346, 0.0551], ["N", 0.0, 0.5, 0.0692], ["N", 0.1667, 0.8333, 0.0692], ["N", 0.0, 0.0, 0.0692], ["N", 0.1667, 0.3333, 0.0692], ["N", 0.3333, 0.6667, 0.0692], ["N", 0.3333, 0.1667, 0.0692], ["N", 0.5, 0.5, 0.0692], ["N", 0.6667, 0.8333, 0.0692], ["N", 0.5, 0.0, 0.0692], ["N", 0.6667, 0.3333, 0.0692], ["N", 0.8333, 0.6667, 0.0692], ["N", 0.8333, 0.1667, 0.0692], ["Ga", 0.0, 0.5, 0.1111], ["Ga", 0.1667, 0.8333, 0.1111], ["Ga", 0.0, 0.0, 0.1111], ["Ga", 0.1667, 0.3333, 0.1111], ["Ga", 0.3333, 0.6667, 0.1111], ["Ga", 0.3333, 0.1667, 0.1111], ["Ga", 0.5, 0.5, 0.1111], ["Ga", 0.6667, 0.8333, 0.1111], ["Ga", 0.5, 0.0, 0.1111], ["Ga", 0.6667, 0.3333, 0.1111], ["Ga", 0.8333, 0.6667, 0.1111], ["Ga", 0.8333, 0.1667, 0.1111], ["N", 0.1667, 0.6667, 0.1248], ["N", 0.3333, 1.0, 0.1248], ["N", 0.1667, 0.1667, 0.1248], ["N", 0.3333, 0.5, 0.1248], ["N", 0.5, 0.8333, 0.1248], ["N", 0.5, 0.3333, 0.1248], ["N", 0.6667, 0.6667, 0.1248], ["N", 0.8333, 1.0, 0.1248], ["N", 0.6667, 0.1667, 0.1248], ["N", 0.8333, 0.5, 0.1248], ["N", 0.0, 0.8333, 0.1248], ["N", 1.0, 0.3333, 0.1248], ["Ga", 0.1667, 0.6667, 0.1666], ["Ga", 0.3333, 1.0, 0.1666], ["Ga", 0.1667, 0.1667, 0.1666], ["Ga", 0.3333, 0.5, 0.1666], ["Ga", 0.5, 0.8333, 0.1666], ["Ga", 0.5, 0.3333, 0.1666], ["Ga", 0.6667, 0.6667, 0.1666], ["Ga", 0.8333, 1.0, 0.1666], ["Ga", 0.6667, 0.1667, 0.1666], ["Ga", 0.8333, 0.5, 0.1666], ["Ga", 0.0, 0.8333, 0.1666], ["Ga", 1.0, 0.3333, 0.1666], ["N", 0.0, 0.5, 0.1803], ["N", 0.1667, 0.8333, 0.1803], ["N", 0.0, 0.0, 0.1803], ["N", 0.1667, 0.3333, 0.1803], ["N", 0.3333, 0.6667, 0.1803], ["N", 0.3333, 0.1667, 0.1803], ["N", 0.5, 0.5, 0.1803], ["N", 0.6667, 0.8333, 0.1803], ["N", 0.5, 0.0, 0.1803], ["N", 0.6667, 0.3333, 0.1803], ["N", 0.8333, 0.6667, 0.1803], ["N", 0.8333, 0.1667, 0.1803], ["Ga", 0.0, 0.5, 0.2221], ["Ga", 0.1667, 0.8333, 0.2221], ["Ga", 0.0, 0.0, 0.2221], ["Ga", 0.1667, 0.3333, 0.2221], ["Ga", 0.3333, 0.6667, 0.2221], ["Ga", 0.3333, 0.1667, 0.2221], ["Ga", 0.5, 0.5, 0.2221], ["Ga", 0.6667, 0.8333, 0.2221], ["Ga", 0.5, 0.0, 0.2221], ["Ga", 0.6667, 0.3333, 0.2221], ["Ga", 0.8333, 0.6667, 0.2221], ["Ga", 0.8333, 0.1667, 0.2221], ["N", 0.1667, 0.6667, 0.2358], ["N", 0.3333, 1.0, 0.2358], ["N", 0.1667, 0.1667, 0.2358], ["N", 0.3333, 0.5, 0.2358], ["N", 0.5, 0.8333, 0.2358], ["N", 0.5, 0.3333, 0.2358], ["N", 0.6667, 0.6667, 0.2358], ["N", 0.8333, 1.0, 0.2358], ["N", 0.6667, 0.1667, 0.2358], ["N", 0.8333, 0.5, 0.2358], ["N", 0.0, 0.8333, 0.2358], ["N", 1.0, 0.3333, 0.2358], ["H", 0.3333, 1.0, 0.2576], ["H", 0.1667, 0.1667, 0.2576], ["H", 0.3333, 0.5, 0.2576], ["H", 0.5, 0.8333, 0.2576], ["H", 0.6667, 0.6667, 0.2576], ["H", 0.6667, 0.1667, 0.2576], ["H", 0.8333, 0.5, 0.2576], ["H", 0.0, 0.8333, 0.2576], ["H", 1.0, 0.3333, 0.2576], ["O", 0.0075, 0.363, 0.6954], ["O", 0.5122, 0.8757, 0.735], ["Ge", 0.7888, 0.3738, 0.9292], ["Ge", 0.876, 0.4362, 0.8372], ["O", 0.3159, 0.1911, 0.9603], ["O", 0.1701, 0.8228, 0.6385], ["O", 0.7173, 0.6955, 0.9171], ["O", 0.6357, 0.2534, 0.9131], ["O", 0.4258, 0.0974, 0.8517], ["Ge", 0.8251, 0.8506, 0.8081], ["O", 0.4411, 0.324, 0.746], ["O", 0.0708, 0.0615, 0.7578], ["O", 0.5803, 0.8014, 0.6875], ["O", 0.5681, 0.3819, 0.8], ["O", 0.8118, 0.961, 0.7822], ["Zr", 0.4742, 0.5105, 0.8613], ["O", 0.0605, 0.54, 0.9582], ["O", 0.4779, 0.0105, 0.7866], ["Zr", 0.0879, 0.8166, 0.8476], ["O", 0.8504, 0.5381, 0.9133], ["Ge", 0.5842, 0.9253, 0.9304], ["O", 0.522, 0.4893, 0.6411], ["Ge", 0.9652, 0.1177, 0.773], ["O", 0.4794, 0.7369, 0.9227], ["O", 0.6621, 0.7838, 0.9623], ["O", 0.833, 0.1335, 0.6368], ["Zr", 0.1547, 0.4752, 0.6639], ["O", 0.3441, 0.8574, 0.6885], ["O", 0.4795, 0.4909, 0.9577], ["O", 0.7866, 0.9027, 0.8403], ["O", 0.1733, 0.9755, 0.6894], ["O", 0.1878, 0.3773, 0.9586], ["O", 0.7339, 0.3048, 0.8546], ["Zr", 0.6445, 0.6681, 0.6697], ["O", 0.4856, 0.7947, 0.8172], ["Zr", 0.407, 0.9227, 0.8237], ["O", 0.0647, 0.9931, 0.6355], ["Zr", 0.7927, 0.2774, 0.7202], ["Ge", 0.5402, 0.6202, 0.9308], ["O", 0.7699, 0.3612, 0.9659], ["Ge", 0.0839, 0.4171, 0.9353], ["O", 0.3048, 0.1484, 0.791], ["Zr", 0.7665, 0.0072, 0.6683], ["O", 0.3118, 0.5914, 0.6922], ["O", 0.2387, 0.7153, 0.7319], ["O", 0.3366, 0.7385, 0.9652], ["Ge", 0.5389, 0.387, 0.7158], ["O", 0.0317, 0.4985, 0.6385], ["Ge", 0.4059, 0.325, 0.7836], ["O", 0.338, 0.1935, 0.6378], ["O", 0.1661, 0.5845, 0.789], ["O", 0.9474, 0.9554, 0.9561], ["Ge", 0.8281, 0.6219, 0.8839], ["O", 0.5901, 0.0061, 0.9626], ["O", 0.1722, 0.3238, 0.6421], ["Ge", 0.9225, 0.0898, 0.9364], ["Ge", 0.3276, 0.8357, 0.6508], ["Ge", 0.7218, 0.5365, 0.7937], ["O", 0.044, 0.2497, 0.7971], ["Ge", 0.4841, 0.0052, 0.7504], ["O", 0.3368, 0.1942, 0.8987], ["Zr", 0.1826, 0.4429, 0.8141], ["O", 0.6066, 0.0106, 0.8487], ["O", 0.9504, 0.7976, 0.8804], ["O", 0.6984, 0.6704, 0.8088], ["O", 0.2077, 0.7388, 0.9113], ["O", 0.0152, 0.4107, 0.8365], ["Ge", 0.4187, 0.7576, 0.7071], ["Ge", 0.191, 0.7244, 0.9476], ["Ge", 0.1327, 0.5656, 0.7531], ["O", 0.2031, 0.4974, 0.9079], ["O", 0.6673, 0.5442, 0.8661], ["Zr", 0.1635, 0.9643, 0.7766], ["O", 0.716, 0.4177, 0.7117], ["O", 0.1901, 0.4465, 0.7445], ["O", 0.8412, 0.6597, 0.965], ["O", 0.3187, 0.677, 0.6391], ["O", 0.8198, 0.725, 0.6942], ["Zr", 0.1655, 0.1361, 0.6694], ["O", 0.2115, 0.868, 0.8086], ["O", 0.9451, 0.0074, 0.6784], ["O", 0.4791, 0.9768, 0.638], ["O", 0.9288, 0.1967, 0.7411], ["O", 0.2988, 0.5349, 0.8514], ["O", 0.3166, 0.9836, 0.7396], ["O", 0.1424, 0.8348, 0.9627], ["O", 0.684, 0.8302, 0.6392], ["Zr", 0.9886, 0.8216, 0.6656], ["O", 0.0789, 0.1849, 0.9184], ["Zr", 0.3167, 0.679, 0.8856], ["O", 0.6247, 0.1693, 0.7423], ["Ge", 0.8129, 0.78, 0.9485], ["O", 0.5324, 0.7259, 0.8704], ["O", 0.3562, 0.3161, 0.8468], ["Ge", 0.6124, 0.8556, 0.8445], ["O", 0.7631, 0.9913, 0.9184], ["O", 0.92, 0.1837, 0.9656], ["O", 0.8281, 0.687, 0.6399], ["O", 0.3431, 0.4326, 0.7937], ["O", 0.73, 0.1351, 0.6919], ["Ge", 0.3076, 0.1563, 0.8626], ["Ge", 0.0882, 0.3103, 0.7219], ["O", 0.5469, 0.5344, 0.7009], ["Zr", 0.8818, 0.63, 0.7262], ["O", 0.2597, 0.7858, 0.8563], ["Ge", 0.5017, 0.3205, 0.6521], ["O", 0.0503, 0.7101, 0.6923], ["O", 0.057, 0.8044, 0.7427], ["O", 0.4419, 0.4849, 0.9043], ["O", 0.5072, 0.9608, 0.9016], ["O", 0.6446, 0.3182, 0.6388], ["O", 0.1847, 0.2606, 0.7017], ["O", 0.8493, 0.4949, 0.8033], ["O", 0.9349, 0.5971, 0.8555], ["O", 0.1504, 0.0158, 0.8536], ["Ge", 0.1929, 0.8462, 0.7147], ["O", 0.9168, 0.3252, 0.9199], ["Zr", 0.5919, 0.1446, 0.8775], ["Zr", 0.292, 0.29, 0.9297], ["O", 0.9573, 0.4959, 0.74], ["O", 0.987, 0.8592, 0.8071], ["O", 0.7563, 0.5945, 0.7581], ["O", 0.4475, 0.2658, 0.6873]]}, "structure_after_r2scan": {"lattice_angstrom": [[9.567, 5.524, 0.0], [-9.567, 5.524, 0.0], [0.0, 0.0, 46.766]], "sites_fractional": [["Ga", 0.0022, 0.4996, 0.6008], ["Ga", 0.1683, 0.8321, 0.5971], ["Ga", 0.0008, 0.9946, 0.6002], ["Ga", 0.1639, 0.3287, 0.6021], ["Ga", 0.3342, 0.6671, 0.5987], ["Ga", 0.3303, 0.1659, 0.5991], ["Ga", 0.5019, 0.4993, 0.6002], ["Ga", 0.6717, 0.8352, 0.6001], ["Ga", 0.5051, 0.0018, 0.5989], ["Ga", 0.6659, 0.3302, 0.6], ["Ga", 0.8297, 0.6627, 0.5997], ["Ga", 0.8351, 0.1657, 0.5985], ["N", 0.1677, 0.6654, 0.5851], ["N", 0.3356, 0.0018, 0.5861], ["N", 0.164, 0.1651, 0.5865], ["N", 0.3329, 0.4973, 0.588], ["N", 0.5032, 0.8325, 0.586], ["N", 0.4989, 0.3328, 0.586], ["N", 0.6651, 0.6649, 0.5862], ["N", 0.8377, 0.9981, 0.5857], ["N", 0.6679, 0.1669, 0.5855], ["N", 0.8337, 0.4974, 0.5871], ["N", 0.9991, 0.8279, 0.5858], ["N", 0.0028, 0.3339, 0.5864], ["Ga", 0.1663, 0.6658, 0.5439], ["Ga", 0.3341, 0.0008, 0.5442], ["Ga", 0.1658, 0.1668, 0.5447], ["Ga", 0.333, 0.499, 0.5451], ["Ga", 0.5009, 0.8332, 0.5444], ["Ga", 0.5001, 0.3335, 0.5444], ["Ga", 0.6663, 0.6666, 0.5445], ["Ga", 0.8341, 0.9996, 0.5444], ["Ga", 0.6669, 0.167, 0.5441], ["Ga", 0.8337, 0.4996, 0.545], ["Ga", 0.9994, 0.8327, 0.5442], ["Ga", 0.0009, 0.3338, 0.5448], ["N", 0.0, 0.5, 0.5307], ["N", 0.1667, 0.8333, 0.5307], ["N", 0.0, 0.0, 0.5307], ["N", 0.1667, 0.3333, 0.5307], ["N", 0.3333, 0.6667, 0.5307], ["N", 0.3333, 0.1667, 0.5307], ["N", 0.5, 0.5, 0.5307], ["N", 0.6667, 0.8333, 0.5307], ["N", 0.5, 0.0, 0.5307], ["N", 0.6667, 0.3333, 0.5307], ["N", 0.8333, 0.6667, 0.5307], ["N", 0.8333, 0.1667, 0.5307], ["Ga", 0.0, 0.5, 0.4889], ["Ga", 0.1667, 0.8333, 0.4889], ["Ga", 0.0, 0.0, 0.4889], ["Ga", 0.1667, 0.3333, 0.4889], ["Ga", 0.3333, 0.6667, 0.4889], ["Ga", 0.3333, 0.1667, 0.4889], ["Ga", 0.5, 0.5, 0.4889], ["Ga", 0.6667, 0.8333, 0.4889], ["Ga", 0.5, 0.0, 0.4889], ["Ga", 0.6667, 0.3333, 0.4889], ["Ga", 0.8333, 0.6667, 0.4889], ["Ga", 0.8333, 0.1667, 0.4889], ["N", 0.1667, 0.6667, 0.4752], ["N", 0.3333, 1.0, 0.4752], ["N", 0.1667, 0.1667, 0.4752], ["N", 0.3333, 0.5, 0.4752], ["N", 0.5, 0.8333, 0.4752], ["N", 0.5, 0.3333, 0.4752], ["N", 0.6667, 0.6667, 0.4752], ["N", 0.8333, 1.0, 0.4752], ["N", 0.6667, 0.1667, 0.4752], ["N", 0.8333, 0.5, 0.4752], ["N", 0.0, 0.8333, 0.4752], ["N", 1.0, 0.3333, 0.4752], ["Ga", 0.1667, 0.6667, 0.4333], ["Ga", 0.3333, 1.0, 0.4333], ["Ga", 0.1667, 0.1667, 0.4333], ["Ga", 0.3333, 0.5, 0.4333], ["Ga", 0.5, 0.8333, 0.4333], ["Ga", 0.5, 0.3333, 0.4333], ["Ga", 0.6667, 0.6667, 0.4333], ["Ga", 0.8333, 1.0, 0.4333], ["Ga", 0.6667, 0.1667, 0.4333], ["Ga", 0.8333, 0.5, 0.4333], ["Ga", 0.0, 0.8333, 0.4333], ["Ga", 1.0, 0.3333, 0.4333], ["N", 0.0, 0.5, 0.4197], ["N", 0.1667, 0.8333, 0.4197], ["N", 0.0, 0.0, 0.4197], ["N", 0.1667, 0.3333, 0.4197], ["N", 0.3333, 0.6667, 0.4197], ["N", 0.3333, 0.1667, 0.4197], ["N", 0.5, 0.5, 0.4197], ["N", 0.6667, 0.8333, 0.4197], ["N", 0.5, 0.0, 0.4197], ["N", 0.6667, 0.3333, 0.4197], ["N", 0.8333, 0.6667, 0.4197], ["N", 0.8333, 0.1667, 0.4197], ["Ga", 0.0, 0.5, 0.3778], ["Ga", 0.1667, 0.8333, 0.3778], ["Ga", 0.0, 0.0, 0.3778], ["Ga", 0.1667, 0.3333, 0.3778], ["Ga", 0.3333, 0.6667, 0.3778], ["Ga", 0.3333, 0.1667, 0.3778], ["Ga", 0.5, 0.5, 0.3778], ["Ga", 0.6667, 0.8333, 0.3778], ["Ga", 0.5, 0.0, 0.3778], ["Ga", 0.6667, 0.3333, 0.3778], ["Ga", 0.8333, 0.6667, 0.3778], ["Ga", 0.8333, 0.1667, 0.3778], ["N", 0.1667, 0.6667, 0.3641], ["N", 0.3333, 1.0, 0.3641], ["N", 0.1667, 0.1667, 0.3641], ["N", 0.3333, 0.5, 0.3641], ["N", 0.5, 0.8333, 0.3641], ["N", 0.5, 0.3333, 0.3641], ["N", 0.6667, 0.6667, 0.3641], ["N", 0.8333, 1.0, 0.3641], ["N", 0.6667, 0.1667, 0.3641], ["N", 0.8333, 0.5, 0.3641], ["N", 0.0, 0.8333, 0.3641], ["N", 1.0, 0.3333, 0.3641], ["H", 0.3333, 1.0, 0.3423], ["H", 0.1667, 0.1667, 0.3423], ["H", 0.3333, 0.5, 0.3423], ["H", 0.5, 0.8333, 0.3423], ["H", 0.6667, 0.6667, 0.3423], ["H", 0.6667, 0.1667, 0.3423], ["H", 0.8333, 0.5, 0.3423], ["H", 0.0, 0.8333, 0.3423], ["H", 1.0, 0.3333, 0.3423], ["Ga", 1.0, 0.5024, 0.9993], ["Ga", 0.1651, 0.8362, 0.001], ["Ga", 0.9954, 0.9998, 0.0009], ["Ga", 0.1637, 0.3382, 0.9994], ["Ga", 0.3291, 0.6702, 0.0013], ["Ga", 0.333, 0.1707, 0.9981], ["Ga", 0.4984, 0.5023, 0.9981], ["Ga", 0.6602, 0.8279, 0.0014], ["Ga", 0.5051, 0.9971, 0.9984], ["Ga", 0.6729, 0.3375, 0.9994], ["Ga", 0.8346, 0.6662, 0.0038], ["Ga", 0.8315, 0.1684, 0.0003], ["N", 0.1617, 0.6678, 0.015], ["N", 0.3384, 0.0048, 0.0116], ["N", 0.1624, 0.1679, 0.0125], ["N", 0.3335, 0.5025, 0.0132], ["N", 0.4993, 0.8323, 0.0149], ["N", 0.5026, 0.3369, 0.0118], ["N", 0.6632, 0.6628, 0.0147], ["N", 0.8286, 0.9977, 0.0133], ["N", 0.6661, 0.1677, 0.0136], ["N", 0.8371, 0.5017, 0.015], ["N", 0.0005, 0.8396, 0.0149], ["N", 0.9991, 0.3373, 0.014], ["Ga", 0.1654, 0.6661, 0.0558], ["Ga", 0.3351, 0.0012, 0.0544], ["Ga", 0.1662, 0.1671, 0.0549], ["Ga", 0.3339, 0.5006, 0.055], ["Ga", 0.4998, 0.8335, 0.0559], ["Ga", 0.501, 0.3344, 0.0544], ["Ga", 0.6651, 0.6654, 0.0559], ["Ga", 0.8326, 0.9998, 0.0554], ["Ga", 0.6664, 0.1667, 0.0551], ["Ga", 0.8345, 0.4995, 0.056], ["Ga", 0.0006, 0.8346, 0.0562], ["Ga", 0.0003, 0.3347, 0.0553], ["N", 0.0, 0.5, 0.0692], ["N", 0.1667, 0.8333, 0.0692], ["N", 0.0, 0.0, 0.0692], ["N", 0.1667, 0.3333, 0.0692], ["N", 0.3333, 0.6667, 0.0692], ["N", 0.3333, 0.1667, 0.0692], ["N", 0.5, 0.5, 0.0692], ["N", 0.6667, 0.8333, 0.0692], ["N", 0.5, 0.0, 0.0692], ["N", 0.6667, 0.3333, 0.0692], ["N", 0.8333, 0.6667, 0.0692], ["N", 0.8333, 0.1667, 0.0692], ["Ga", 0.0, 0.5, 0.1111], ["Ga", 0.1667, 0.8333, 0.1111], ["Ga", 0.0, 0.0, 0.1111], ["Ga", 0.1667, 0.3333, 0.1111], ["Ga", 0.3333, 0.6667, 0.1111], ["Ga", 0.3333, 0.1667, 0.1111], ["Ga", 0.5, 0.5, 0.1111], ["Ga", 0.6667, 0.8333, 0.1111], ["Ga", 0.5, 0.0, 0.1111], ["Ga", 0.6667, 0.3333, 0.1111], ["Ga", 0.8333, 0.6667, 0.1111], ["Ga", 0.8333, 0.1667, 0.1111], ["N", 0.1667, 0.6667, 0.1248], ["N", 0.3333, 1.0, 0.1248], ["N", 0.1667, 0.1667, 0.1248], ["N", 0.3333, 0.5, 0.1248], ["N", 0.5, 0.8333, 0.1248], ["N", 0.5, 0.3333, 0.1248], ["N", 0.6667, 0.6667, 0.1248], ["N", 0.8333, 1.0, 0.1248], ["N", 0.6667, 0.1667, 0.1248], ["N", 0.8333, 0.5, 0.1248], ["N", 0.0, 0.8333, 0.1248], ["N", 1.0, 0.3333, 0.1248], ["Ga", 0.1667, 0.6667, 0.1666], ["Ga", 0.3333, 1.0, 0.1666], ["Ga", 0.1667, 0.1667, 0.1666], ["Ga", 0.3333, 0.5, 0.1666], ["Ga", 0.5, 0.8333, 0.1666], ["Ga", 0.5, 0.3333, 0.1666], ["Ga", 0.6667, 0.6667, 0.1666], ["Ga", 0.8333, 1.0, 0.1666], ["Ga", 0.6667, 0.1667, 0.1666], ["Ga", 0.8333, 0.5, 0.1666], ["Ga", 0.0, 0.8333, 0.1666], ["Ga", 1.0, 0.3333, 0.1666], ["N", 0.0, 0.5, 0.1803], ["N", 0.1667, 0.8333, 0.1803], ["N", 0.0, 0.0, 0.1803], ["N", 0.1667, 0.3333, 0.1803], ["N", 0.3333, 0.6667, 0.1803], ["N", 0.3333, 0.1667, 0.1803], ["N", 0.5, 0.5, 0.1803], ["N", 0.6667, 0.8333, 0.1803], ["N", 0.5, 0.0, 0.1803], ["N", 0.6667, 0.3333, 0.1803], ["N", 0.8333, 0.6667, 0.1803], ["N", 0.8333, 0.1667, 0.1803], ["Ga", 0.0, 0.5, 0.2221], ["Ga", 0.1667, 0.8333, 0.2221], ["Ga", 0.0, 0.0, 0.2221], ["Ga", 0.1667, 0.3333, 0.2221], ["Ga", 0.3333, 0.6667, 0.2221], ["Ga", 0.3333, 0.1667, 0.2221], ["Ga", 0.5, 0.5, 0.2221], ["Ga", 0.6667, 0.8333, 0.2221], ["Ga", 0.5, 0.0, 0.2221], ["Ga", 0.6667, 0.3333, 0.2221], ["Ga", 0.8333, 0.6667, 0.2221], ["Ga", 0.8333, 0.1667, 0.2221], ["N", 0.1667, 0.6667, 0.2358], ["N", 0.3333, 1.0, 0.2358], ["N", 0.1667, 0.1667, 0.2358], ["N", 0.3333, 0.5, 0.2358], ["N", 0.5, 0.8333, 0.2358], ["N", 0.5, 0.3333, 0.2358], ["N", 0.6667, 0.6667, 0.2358], ["N", 0.8333, 1.0, 0.2358], ["N", 0.6667, 0.1667, 0.2358], ["N", 0.8333, 0.5, 0.2358], ["N", 0.0, 0.8333, 0.2358], ["N", 1.0, 0.3333, 0.2358], ["H", 0.3333, 1.0, 0.2576], ["H", 0.1667, 0.1667, 0.2576], ["H", 0.3333, 0.5, 0.2576], ["H", 0.5, 0.8333, 0.2576], ["H", 0.6667, 0.6667, 0.2576], ["H", 0.6667, 0.1667, 0.2576], ["H", 0.8333, 0.5, 0.2576], ["H", 0.0, 0.8333, 0.2576], ["H", 1.0, 0.3333, 0.2576], ["O", 0.0087, 0.3698, 0.696], ["O", 0.518, 0.8837, 0.7344], ["Ge", 0.7805, 0.3867, 0.928], ["Ge", 0.8764, 0.446, 0.8364], ["O", 0.3162, 0.203, 0.9606], ["O", 0.1845, 0.8307, 0.6377], ["O", 0.7175, 0.7036, 0.9166], ["O", 0.6286, 0.2835, 0.909], ["O", 0.419, 0.0973, 0.8538], ["Ge", 0.8223, 0.8569, 0.8081], ["O", 0.4436, 0.3433, 0.7459], ["O", 0.0673, 0.0644, 0.7586], ["O", 0.5797, 0.8062, 0.6865], ["O", 0.5742, 0.3897, 0.7989], ["O", 0.808, 0.9692, 0.7829], ["Zr", 0.4754, 0.5149, 0.86], ["O", 0.0498, 0.5254, 0.9584], ["O", 0.4684, 0.0037, 0.7863], ["Zr", 0.0832, 0.8207, 0.8472], ["O", 0.8542, 0.5568, 0.9143], ["Ge", 0.578, 0.9301, 0.9303], ["O", 0.5213, 0.4931, 0.6415], ["Ge", 0.9624, 0.1231, 0.7731], ["O", 0.4765, 0.744, 0.9217], ["O", 0.661, 0.786, 0.9622], ["O", 0.8201, 0.1459, 0.6363], ["Zr", 0.1525, 0.4807, 0.6643], ["O", 0.3477, 0.8624, 0.6881], ["O", 0.4774, 0.4996, 0.9572], ["O", 0.7819, 0.9052, 0.8407], ["O", 0.1539, 0.9661, 0.6894], ["O", 0.1832, 0.3755, 0.9604], ["O", 0.7309, 0.3089, 0.8512], ["Zr", 0.6559, 0.6784, 0.6688], ["O", 0.4793, 0.7936, 0.8174], ["Zr", 0.4015, 0.922, 0.8242], ["O", 0.0369, 0.9762, 0.6384], ["Zr", 0.7933, 0.2854, 0.7213], ["Ge", 0.54, 0.6292, 0.93], ["O", 0.7455, 0.3592, 0.9639], ["Ge", 0.0652, 0.3898, 0.9344], ["O", 0.3092, 0.1556, 0.79], ["Zr", 0.7524, 0.0214, 0.6679], ["O", 0.3097, 0.5947, 0.6929], ["O", 0.2465, 0.7253, 0.7327], ["O", 0.3293, 0.7247, 0.9647], ["Ge", 0.5433, 0.3987, 0.7158], ["O", 0.0307, 0.5125, 0.6394], ["Ge", 0.4097, 0.3329, 0.7835], ["O", 0.3282, 0.1936, 0.6388], ["O", 0.1687, 0.5929, 0.789], ["O", 0.9462, 0.9631, 0.9553], ["Ge", 0.8276, 0.6321, 0.8839], ["O", 0.5859, 0.0027, 0.9634], ["O", 0.1636, 0.3266, 0.6426], ["Ge", 0.9102, 0.0901, 0.9368], ["Ge", 0.34, 0.8392, 0.6506], ["Ge", 0.7244, 0.548, 0.7931], ["O", 0.0427, 0.2533, 0.7976], ["Ge", 0.4859, 0.01, 0.7502], ["O", 0.3066, 0.1924, 0.9001], ["Zr", 0.1806, 0.4478, 0.8137], ["O", 0.5999, 0.0101, 0.8491], ["O", 0.9487, 0.8075, 0.8799], ["O", 0.6944, 0.6768, 0.8085], ["O", 0.2005, 0.7312, 0.9111], ["O", 0.0164, 0.4217, 0.8363], ["Ge", 0.4215, 0.762, 0.7071], ["Ge", 0.1812, 0.7071, 0.9474], ["Ge", 0.1357, 0.5733, 0.7529], ["O", 0.2006, 0.4914, 0.9101], ["O", 0.6692, 0.5543, 0.8655], ["Zr", 0.165, 0.9707, 0.7764], ["O", 0.7198, 0.4274, 0.7135], ["O", 0.1874, 0.4486, 0.7454], ["O", 0.841, 0.6664, 0.9651], ["O", 0.3228, 0.6777, 0.639], ["O", 0.8382, 0.7387, 0.692], ["Zr", 0.1383, 0.1293, 0.6712], ["O", 0.208, 0.8745, 0.8089], ["O", 0.9389, 0.0598, 0.6811], ["O", 0.4935, 0.9784, 0.6382], ["O", 0.9291, 0.2033, 0.7414], ["O", 0.2914, 0.5287, 0.8517], ["O", 0.322, 0.9933, 0.7381], ["O", 0.1389, 0.8234, 0.9625], ["O", 0.6932, 0.8375, 0.6391], ["Zr", 0.0007, 0.7963, 0.6621], ["O", 0.0628, 0.2139, 0.9197], ["Zr", 0.3034, 0.667, 0.8855], ["O", 0.6305, 0.1762, 0.745], ["Ge", 0.8124, 0.7849, 0.9481], ["O", 0.5243, 0.7267, 0.8702], ["O", 0.3645, 0.3186, 0.8477], ["Ge", 0.6071, 0.8568, 0.8445], ["O", 0.7555, 0.9893, 0.9183], ["O", 0.904, 0.1919, 0.9642], ["O", 0.8251, 0.6733, 0.6392], ["O", 0.3472, 0.438, 0.7957], ["O", 0.7171, 0.1473, 0.6923], ["Ge", 0.3008, 0.1574, 0.8639], ["Ge", 0.0892, 0.3143, 0.7219], ["O", 0.5614, 0.5505, 0.7011], ["Zr", 0.8854, 0.6397, 0.726], ["O", 0.2536, 0.7845, 0.8562], ["Ge", 0.4938, 0.3208, 0.6524], ["O", 0.0598, 0.703, 0.6928], ["O", 0.0618, 0.8114, 0.7425], ["O", 0.4445, 0.4926, 0.9036], ["O", 0.5118, 0.9854, 0.9034], ["O", 0.6342, 0.3135, 0.6387], ["O", 0.1922, 0.2674, 0.7031], ["O", 0.8564, 0.5145, 0.8033], ["O", 0.9338, 0.6021, 0.8565], ["O", 0.1459, 0.0202, 0.8529], ["Ge", 0.196, 0.8514, 0.7146], ["O", 0.9005, 0.3315, 0.9177], ["Zr", 0.5946, 0.1558, 0.8767], ["Zr", 0.2949, 0.3084, 0.931], ["O", 0.9601, 0.5063, 0.7407], ["O", 0.9834, 0.8646, 0.8069], ["O", 0.7635, 0.6123, 0.758], ["O", 0.4559, 0.2746, 0.6883]]}, "definitions": "The barrier for holes is the channel's valence edge less the insulator's, and that for electrons is the insulator's conduction edge less the channel's. By our own rule, the glass's valence edge passes over one filled level for every 20 anions, which in oxides usually puts it 0.2 to 0.7 eV under the highest, and with nitrogen can put it further. Its conduction edge passes over up to as many empty levels that are spread over fewer than ten atoms.", "run_times": ["r²SCAN and HSE06 on the channel's crystal (4 atoms): 11 s on 16 vCPUs (Intel Xeon).", "melt, quench and vibrations of the glass with PET-MAD, 6 runs (105 atoms): 1,312 to 3,438 s each on 4 vCPUs (AMD EPYC, Intel Xeon).", "r²SCAN relaxation of the glass in the DFT code, 6 runs (105 atoms): 125 to 722 s each on 16 vCPUs (AMD EPYC, Intel Xeon).", "levels of the glass in the DFT code, once with HSE06 and twice with dielectric-dependent PBE0, 6 runs (105 atoms): 249 to 643 s each on 16 vCPUs (AMD EPYC, Intel Xeon).", "melt and quench of the insulator on the channel with PET-MAD, 10 runs (291 atoms): 781 to 3,903 s each on 16 vCPUs (AMD EPYC, Intel Xeon).", "r²SCAN relaxation of the stack in the DFT code, 10 runs (381 atoms): 329 to 921 s each on 16 vCPUs (AMD EPYC, Intel Xeon)."]}